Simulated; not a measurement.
{"material": "In on O-terminated diamond(111)", "family": "contacts to diamond", "design": {"semiconductor": "diamond", "face": "(111)", "contact": "In", "termination": "O"}, "name": "In on O-terminated diamond(111)", "semiconductor": "diamond", "semiconductor_face": "(111)", "contact": "In", "contact_structure": "body-centred tetragonal", "contact_space_group": "I4/mmm", "spin": "none, so any magnetic order is left out", "terminating_element": "O", "segregated_element": null, "method": "Periodic cells of alternating semiconductor and contact, each with two interfaces and its own orientation of the contact, which takes the strain. The learned potential PET-MAD chose each cell's endings and arrangement. Our DFT code then relaxed all but the semiconductor's middle in r²SCAN (PAW, 480 eV). A barrier joins r²SCAN's Fermi level to the bulk's HSE06 band edges through the electrostatic potential in that middle, with spin–orbit coupling in the valence edge. It and the interface energy are means of the cell's two interfaces. The interface energy is against the bulk semiconductor and the strained contact, whose strain energy is the learned potential's, at the chemical potentials given, which are in the middle of any range that is left free, and against the pure element for any added atoms. That with no reservoir has each cell at the potentials that favour it least, of those that the two crystals allow. A relaxation has settled once its forces are under 0.12 eV/Å and the next step promises under 0.03 eV, or once they are under 0.35 eV/Å and two steps have gained under 0.03 eV.", "check_against_measurements": {"summary": "This method failed its comparison with measurements on such contacts. Against published hole barriers of 38 contacts on bare or terminated diamond, it was 0.62 eV off (root mean square), and 0.31 eV too high on average. The difference between two contacts or terminations was 0.66 eV off, which ties with the 0.67 eV of predicting none. Compounds and interface energies are unchecked. That comparison came before terminated faces were made to keep their order, and a rerun of most of those cases was no better. The calculated gap is 5.30 eV, against a measured 5.47 (as quoted by Baumann and Nemanich, Journal of Applied Physics 83, 2072, 1998). So these values are this method's, and aren't known to be a real contact's.", "properties": {}}, "notes": ["the interface energy includes the added atoms' binding, against their own gas or crystal, so it can be negative", "every interface is clean and at 0 K; the search lets the outer 3 to 4 Å of each crystal mix, which for a reactive metal can take up most or all of the contact, as that may be only 11 Å thick", "the search is short and can miss the lowest arrangement, and the barriers have no image lowering or band bending", "the k-mesh is shifted to leave out the zone's centre, so states at a band's very edge aren't sampled; a negative barrier means that the Fermi level lies in the band, and its size is rough", "VASP supplied the band edges' small steps from the k-mesh to the true extrema, and the spin–orbit shift", "each face has one terminating atom for each of its outer atoms, and the search favoured arrangements that keep that layer on it under the contact"], "caution": "Some of these results are doubtful; see the notes after them.", "electron_barrier_eV": 4.15, "hole_barrier_eV": 1.14, "hse06_band_gap_eV": 5.3, "interface_energy_J_per_m2": -2.44, "interface_energy_with_no_reservoir_J_per_m2": -2.44, "values_are": "means over the cells", "cells_without_a_result": 0, "barrier_standard_error_eV": 0.26, "barrier_standard_error_is": "from the 0.52 eV by which such a contact's cells usually scatter", "chemical_potentials_against_the_elements_eV": {"C": 0.0, "In": 0.0}, "cells": [{"contact_face": "(110)", "contact_strains_percent": [0.7, -4.9], "area_angstrom2": 22.0, "formula": "C80In12O8", "electron_barrier_eV": 4.14, "hole_barrier_eV": 1.15, "interface_energy_J_per_m2": -2.5, "k_mesh": [6, 6, 1], "largest_force_eV_per_angstrom": 0.288, "relaxation_settled": true, "thickest_mixed_layer_angstrom": 0.0, "contact_atoms": 12, "contact_atoms_over_3.6_angstrom_from_the_semiconductors": 8, "structure_from_the_learned_potential": {"lattice_angstrom": [[0.0, 4.361, 0.0], [-5.035, 0.0, 0.0], [-1.845, -1.436, 36.556]], "species": ["In", "In", "In", "In", "O", "O", "O", "O", "C", "C", "C", "C", "C", "C", "C", "C", "C", "C", "C", "C", "C", "C", "C", "C", "C", "C", "C", "C", "C", "C", "C", "C", "C", "C", "C", "C", "C", "C", "C", "C", "C", "C", "C", "C", "C", "C", "C", "C", "C", "C", "C", "C", "C", "C", "C", "C", "C", "C", "C", "C", "C", "C", "C", "C", "C", "C", "C", "C", "C", "C", "C", "C", "C", "C", "C", "C", "C", "C", "C", "C", "C", "C", "C", "C", "C", "C", "C", "C", "O", "O", "O", "O", "In", "In", "In", "In", "In", "In", "In", "In"], "cartesian_positions_angstrom": [[-0.629, 3.272, -16.087], [-3.146, 1.094, -16.093], [-2.512, 1.243, -13.306], [-5.027, 3.109, -13.301], [-1.257, 2.18, -11.917], [-3.764, 2.18, -11.918], [0.005, 0.173, -11.908], [-2.514, 4.199, -11.89], [0.001, 0.024, -10.559], [-1.26, 2.183, -10.541], [-2.516, 4.346, -10.546], [-3.777, 2.186, -10.542], [-0.001, 2.917, -10.026], [-3.775, 0.732, -10.006], [-1.259, 0.732, -10.006], [-2.518, 2.905, -9.996], [-5.035, 2.911, -8.482], [-3.774, 0.728, -8.478], [-1.261, 0.732, -8.478], [-2.518, 2.908, -8.472], [0.001, 1.454, -7.963], [-3.777, 3.636, -7.957], [-1.258, 3.638, -7.959], [-2.518, 1.456, -7.952], [-0.002, 1.46, -6.422], [-1.262, 3.635, -6.42], [-3.775, 3.636, -6.42], [-2.519, 1.455, -6.417], [-2.518, 0.003, -5.904], [-0.001, 4.364, -5.911], [-3.778, 2.184, -5.905], [-1.261, 2.182, -5.902], [-2.52, 4.365, -4.364], [-5.035, 0.007, -4.368], [-3.78, 2.183, -4.365], [-1.257, 2.182, -4.364], [-3.776, 0.73, -3.848], [-0.001, 2.915, -3.848], [-1.262, 0.728, -3.85], [-2.519, 2.912, -3.851], [-3.777, 0.727, -2.313], [0.0, 2.907, -2.313], [-1.259, 0.727, -2.313], [-2.518, 2.907, -2.313], [-2.518, 1.454, -1.799], [-3.777, 3.634, -1.799], [0.0, 1.454, -1.799], [-1.259, 3.634, -1.799], [-2.518, 1.454, -0.257], [-3.777, 3.634, -0.257], [0.0, 1.454, -0.257], [-1.259, 3.634, -0.257], [-1.259, 2.18, 0.257], [-2.518, 4.361, 0.257], [-3.777, 2.18, 0.257], [0.0, 4.361, 0.257], [-1.259, 2.18, 1.799], [-2.518, 4.361, 1.799], [-3.777, 2.18, 1.799], [0.0, 4.361, 1.799], [0.0, 2.907, 2.313], [-1.259, 0.727, 2.313], [-2.518, 2.907, 2.313], [-3.777, 0.727, 2.313], [-0.0, 2.904, 3.852], [-1.26, 0.729, 3.85], [-2.517, 2.909, 3.848], [-3.777, 0.723, 3.851], [-2.519, 1.457, 4.361], [-5.037, 1.451, 4.365], [-1.259, 3.634, 4.363], [-3.777, 3.629, 4.361], [-2.516, 1.456, 5.895], [-1.262, 3.636, 5.904], [-0.004, 1.449, 5.905], [-3.779, 3.633, 5.899], [-2.522, 0.006, 6.412], [-3.777, 2.177, 6.416], [-1.26, 2.181, 6.421], [-0.0, 4.356, 6.429], [-2.522, 0.006, 7.931], [-3.778, 2.181, 7.946], [-1.262, 2.18, 7.946], [-5.037, -0.002, 7.971], [-1.266, 0.727, 8.48], [-3.775, 0.727, 8.483], [-2.518, 2.927, 8.48], [-5.04, 2.888, 8.498], [-2.519, 3.07, 9.822], [-5.042, 2.736, 9.842], [-1.266, 0.731, 9.854], [-3.765, 0.73, 9.856], [-5.034, 4.152, 11.254], [-2.516, 1.677, 11.257], [-2.516, 3.952, 13.496], [-5.034, 1.872, 13.496], [-2.492, 1.795, 15.83], [0.027, 4.025, 15.83], [-2.658, 4.002, 18.205], [-0.142, 1.833, 18.203]]}, "structure_relaxed_in_r2scan": {"lattice_angstrom": [[0.0, 4.361, 0.0], [-5.035, 0.0, 0.0], [-1.71, -1.448, 36.799]], "species": ["In", "In", "In", "In", "O", "O", "O", "O", "C", "C", "C", "C", "C", "C", "C", "C", "C", "C", "C", "C", "C", "C", "C", "C", "C", "C", "C", "C", "C", "C", "C", "C", "C", "C", "C", "C", "C", "C", "C", "C", "C", "C", "C", "C", "C", "C", "C", "C", "C", "C", "C", "C", "C", "C", "C", "C", "C", "C", "C", "C", "C", "C", "C", "C", "C", "C", "C", "C", "C", "C", "C", "C", "C", "C", "C", "C", "C", "C", "C", "C", "C", "C", "C", "C", "C", "C", "C", "C", "O", "O", "O", "O", "In", "In", "In", "In", "In", "In", "In", "In"], "cartesian_positions_angstrom": [[-0.625, 3.246, -16.149], [-3.143, 1.11, -16.152], [-2.503, 1.241, -13.335], [-5.022, 3.117, -13.33], [-1.261, 2.193, -11.923], [-3.771, 2.181, -11.926], [-0.001, 0.161, -11.906], [-2.52, 4.213, -11.891], [0.0, 0.015, -10.567], [-1.258, 2.182, -10.552], [-2.517, 4.341, -10.556], [-3.774, 2.181, -10.556], [0.003, 2.909, -10.024], [-3.772, 0.73, -10.011], [-1.263, 0.729, -10.008], [-2.518, 2.902, -9.997], [-5.035, 2.914, -8.486], [-3.774, 0.73, -8.483], [-1.26, 0.73, -8.48], [-2.517, 2.902, -8.474], [0.001, 1.459, -7.965], [-3.776, 3.636, -7.962], [-1.259, 3.635, -7.964], [-2.518, 1.453, -7.954], [-0.002, 1.458, -6.424], [-1.258, 3.636, -6.423], [-3.779, 3.635, -6.421], [-2.517, 1.454, -6.419], [-2.518, -0.001, -5.908], [-0.002, 4.364, -5.909], [-3.777, 2.181, -5.906], [-1.26, 2.183, -5.904], [-2.518, 4.36, -4.366], [-5.036, 0.0, -4.367], [-3.778, 2.18, -4.364], [-1.258, 2.181, -4.363], [-3.777, 0.726, -3.85], [-0.0, 2.907, -3.849], [-1.259, 0.727, -3.849], [-2.518, 2.907, -3.85], [-3.777, 0.727, -2.313], [0.0, 2.907, -2.313], [-1.259, 0.727, -2.313], [-2.518, 2.907, -2.313], [-2.518, 1.454, -1.799], [-3.777, 3.634, -1.799], [0.0, 1.454, -1.799], [-1.259, 3.634, -1.799], [-2.518, 1.454, -0.257], [-3.777, 3.634, -0.257], [0.0, 1.454, -0.257], [-1.259, 3.634, -0.257], [-1.259, 2.18, 0.257], [-2.518, 4.361, 0.257], [-3.777, 2.18, 0.257], [0.0, 4.361, 0.257], [-1.259, 2.18, 1.799], [-2.518, 4.361, 1.799], [-3.777, 2.18, 1.799], [0.0, 4.361, 1.799], [0.0, 2.907, 2.313], [-1.259, 0.727, 2.313], [-2.518, 2.907, 2.313], [-3.777, 0.727, 2.313], [0.001, 2.909, 3.85], [-1.254, 0.726, 3.848], [-2.516, 2.907, 3.849], [-3.78, 0.724, 3.851], [-2.516, 1.451, 4.363], [-5.035, 1.456, 4.369], [-1.257, 3.634, 4.367], [-3.775, 3.631, 4.367], [-2.517, 1.454, 5.901], [-1.254, 3.635, 5.908], [0.001, 1.451, 5.906], [-3.776, 3.635, 5.907], [-2.515, 0.003, 6.421], [-3.776, 2.179, 6.426], [-1.258, 2.177, 6.428], [0.004, 4.36, 6.435], [-2.516, 0.007, 7.942], [-3.772, 2.179, 7.952], [-1.259, 2.178, 7.952], [-5.033, -0.001, 7.972], [-1.258, 0.725, 8.502], [-3.773, 0.725, 8.502], [-2.514, 2.926, 8.498], [-5.035, 2.893, 8.512], [-2.51, 3.051, 9.831], [-5.04, 2.764, 9.847], [-1.258, 0.722, 9.869], [-3.767, 0.728, 9.868], [-5.024, 4.151, 11.293], [-2.506, 1.678, 11.297], [-2.53, 3.945, 13.533], [-5.048, 1.881, 13.528], [-2.418, 1.8, 15.833], [0.1, 4.028, 15.825], [-2.824, 3.986, 18.272], [-0.306, 1.837, 18.269]]}}, {"contact_face": "(112)", "contact_strains_percent": [-1.1, -4.9], "area_angstrom2": 43.9, "formula": "C160In24O16", "electron_barrier_eV": 4.16, "hole_barrier_eV": 1.14, "interface_energy_J_per_m2": -2.47, "k_mesh": [6, 4, 1], "largest_force_eV_per_angstrom": 0.221, "relaxation_settled": true, "thickest_mixed_layer_angstrom": 0.0, "contact_atoms": 24, "contact_atoms_over_3.6_angstrom_from_the_semiconductors": 16, "structure_from_the_learned_potential": {"lattice_angstrom": [[0.0, 4.361, 0.0], [-10.071, 0.0, 0.0], [0.604, -1.245, 37.275]], "species": ["In", "In", "In", "In", "In", "In", "O", "O", "O", "O", "O", "O", "O", "O", "C", "C", "C", "C", "C", "C", "C", "C", "C", "C", "C", "C", "C", "C", "C", "C", "C", "C", "C", "C", "C", "C", "C", "C", "C", "C", "C", "C", "C", "C", "C", "C", "C", "C", "C", "C", "C", "C", "C", "C", "C", "C", "C", "C", "C", "C", "C", "C", "C", "C", "C", "C", "C", "C", "C", "C", "C", "C", "C", "C", "C", "C", "C", "C", "C", "C", "C", "C", "C", "C", "C", "C", "C", "C", "C", "C", "C", "C", "C", "C", "C", "C", "C", "C", "C", "C", "C", "C", "C", "C", "C", "C", "C", "C", "C", "C", "C", "C", "C", "C", "C", "C", "C", "C", "C", "C", "C", "C", "C", "C", "C", "C", "C", "C", "C", "C", "C", "C", "C", "C", "C", "C", "C", "C", "C", "C", "C", "C", "C", "C", "C", "C", "C", "C", "C", "C", "C", "C", "C", "C", "C", "C", "C", "C", "C", "C", "C", "C", "C", "C", "C", "C", "C", "C", "C", "C", "C", "C", "C", "C", "O", "O", "O", "O", "O", "O", "O", "O", "In", "In", "In", "In", "In", "In", "In", "In", "In", "In", "In", "In", "In", "In", "In", "In", "In", "In"], "cartesian_positions_angstrom": [[-7.058, 0.915, -15.428], [-2.769, 0.958, -15.379], [-4.993, 1.245, -13.319], [-2.474, 3.117, -13.314], [-7.564, 3.093, -13.332], [-10.091, 1.216, -13.361], [-3.765, 2.192, -11.91], [-1.246, 2.168, -11.907], [-6.29, 2.171, -11.927], [-8.825, 2.154, -11.934], [-5.038, 4.214, -11.884], [-2.51, 0.16, -11.886], [-7.544, 0.145, -11.897], [-10.083, 4.201, -11.893], [-5.034, 4.341, -10.542], [-2.515, 0.019, -10.545], [-3.771, 2.178, -10.539], [-6.291, 2.178, -10.556], [-7.552, 0.014, -10.552], [-1.258, 2.176, -10.539], [-8.817, 2.174, -10.561], [-10.074, 4.344, -10.551], [-2.516, 2.911, -10.018], [-7.556, 2.899, -10.035], [-3.776, 0.726, -9.999], [-1.256, 0.727, -9.996], [-8.816, 0.727, -10.01], [-6.291, 0.73, -10.004], [0.001, 2.9, -10.0], [-5.035, 2.896, -9.996], [-2.516, 2.907, -8.477], [-7.552, 2.904, -8.491], [-3.778, 0.728, -8.475], [-8.815, 0.721, -8.48], [-1.257, 0.727, -8.467], [-6.29, 0.729, -8.476], [-10.068, 2.9, -8.473], [-5.034, 2.904, -8.472], [-7.555, 1.449, -7.962], [-3.775, 3.635, -7.961], [-8.809, 3.629, -7.958], [-2.519, 1.454, -7.957], [-1.256, 3.63, -7.959], [-6.296, 3.633, -7.962], [-5.033, 1.454, -7.953], [-10.068, 1.45, -7.952], [-7.551, 1.451, -6.42], [-8.806, 3.629, -6.42], [-2.52, 1.451, -6.42], [-6.295, 3.631, -6.422], [-1.259, 3.635, -6.418], [-3.778, 3.633, -6.422], [-5.036, 1.456, -6.418], [-10.071, 1.451, -6.415], [-7.551, -0.004, -5.904], [-2.521, -0.002, -5.907], [-10.065, 4.356, -5.905], [-6.296, 2.179, -5.904], [-5.037, 4.363, -5.908], [-3.775, 2.18, -5.908], [-1.263, 2.179, -5.905], [-8.809, 2.177, -5.904], [-6.293, 2.181, -4.364], [-10.07, -0.001, -4.364], [-7.555, -0.002, -4.364], [-2.516, -0.003, -4.368], [-5.034, -0.003, -4.365], [-3.777, 2.18, -4.37], [-8.814, 2.178, -4.365], [-1.259, 2.18, -4.363], [-3.774, 0.727, -3.856], [-5.033, 2.905, -3.85], [-1.26, 0.724, -3.852], [-2.52, 2.906, -3.853], [-8.811, 0.726, -3.851], [0.0, 2.906, -3.851], [-6.295, 0.724, -3.854], [-7.555, 2.904, -3.853], [-3.777, 0.727, -2.313], [-5.036, 2.907, -2.313], [-1.259, 0.727, -2.313], [-2.518, 2.907, -2.313], [-8.812, 0.727, -2.313], [0.0, 2.907, -2.313], [-6.294, 0.727, -2.313], [-7.553, 2.907, -2.313], [-2.518, 1.454, -1.799], [-3.777, 3.634, -1.799], [0.0, 1.454, -1.799], [-1.259, 3.634, -1.799], [-7.553, 1.454, -1.799], [-8.812, 3.634, -1.799], [-5.036, 1.454, -1.799], [-6.294, 3.634, -1.799], [-2.518, 1.454, -0.257], [-3.777, 3.634, -0.257], [0.0, 1.454, -0.257], [-1.259, 3.634, -0.257], [-7.553, 1.454, -0.257], [-8.812, 3.634, -0.257], [-5.036, 1.454, -0.257], [-6.294, 3.634, -0.257], [-1.259, 2.18, 0.257], [-2.518, 4.361, 0.257], [-8.812, 2.18, 0.257], [0.0, 4.361, 0.257], [-6.294, 2.18, 0.257], [-7.553, 4.361, 0.257], [-3.777, 2.18, 0.257], [-5.036, 4.361, 0.257], [-1.259, 2.18, 1.799], [-2.518, 4.361, 1.799], [-8.812, 2.18, 1.799], [0.0, 4.361, 1.799], [-6.294, 2.18, 1.799], [-7.553, 4.361, 1.799], [-3.777, 2.18, 1.799], [-5.036, 4.361, 1.799], [0.0, 2.907, 2.313], [-1.259, 0.727, 2.313], [-7.553, 2.907, 2.313], [-8.812, 0.727, 2.313], [-5.036, 2.907, 2.313], [-6.294, 0.727, 2.313], [-2.518, 2.907, 2.313], [-3.777, 0.727, 2.313], [0.001, 2.903, 3.852], [-1.26, 0.726, 3.854], [-7.552, 2.907, 3.852], [-8.811, 0.725, 3.853], [-5.036, 2.905, 3.851], [-6.294, 0.726, 3.852], [-2.52, 2.904, 3.855], [-3.777, 0.727, 3.854], [-10.071, 1.451, 4.364], [-5.036, 1.453, 4.365], [-6.294, 3.633, 4.366], [-8.812, 3.632, 4.364], [-3.778, 3.634, 4.369], [-7.553, 1.453, 4.367], [-2.518, 1.45, 4.37], [-1.258, 3.63, 4.368], [-10.072, 1.452, 5.9], [-5.034, 1.452, 5.9], [-3.772, 3.632, 5.908], [-6.293, 3.632, 5.905], [-2.518, 1.447, 5.91], [-8.815, 3.632, 5.903], [-1.262, 3.634, 5.911], [-7.556, 1.446, 5.907], [-5.032, 0.0, 6.418], [-10.074, 0.002, 6.422], [-3.776, 2.177, 6.426], [-6.294, 2.174, 6.422], [-1.258, 2.178, 6.426], [-8.815, 2.178, 6.426], [-2.519, 4.357, 6.439], [-7.555, 4.352, 6.43], [-5.034, -0.002, 7.941], [-10.072, 0.006, 7.945], [-1.256, 2.175, 7.956], [-3.776, 2.176, 7.954], [-6.293, 2.177, 7.948], [-8.815, 2.173, 7.952], [-2.517, 4.357, 7.982], [-7.552, 4.352, 7.969], [-10.071, 2.924, 8.492], [-1.255, 0.727, 8.499], [-3.781, 0.725, 8.495], [-8.813, 0.722, 8.485], [-6.291, 0.721, 8.483], [-5.034, 2.917, 8.494], [-2.516, 2.886, 8.502], [-7.553, 2.881, 8.493], [-10.075, 3.068, 9.837], [-5.033, 3.065, 9.834], [-2.525, 2.747, 9.846], [-7.541, 2.736, 9.836], [-3.775, 0.736, 9.869], [-6.29, 0.72, 9.855], [-1.241, 0.746, 9.875], [-8.818, 0.73, 9.855], [0.028, 1.685, 11.297], [-2.497, 4.17, 11.269], [-7.579, 4.149, 11.251], [-5.068, 1.663, 11.261], [-2.995, 1.99, 13.358], [-7.349, 1.949, 13.302], [-4.364, 4.144, 15.01], [-7.384, 4.129, 15.386], [-0.346, 4.116, 13.88], [-2.042, 1.867, 16.27], [-5.796, 1.948, 17.144], [-9.084, 1.938, 16.69], [-0.322, 4.089, 18.489], [-3.615, 4.064, 18.079], [-7.377, 4.15, 18.938], [-9.105, 1.906, 21.353], [-2.0, 1.894, 19.827], [-5.032, 1.874, 20.213]]}, "structure_relaxed_in_r2scan": {"lattice_angstrom": [[0.0, 4.361, 0.0], [-10.071, 0.0, 0.0], [1.213, -1.348, 37.411]], "species": ["In", "In", "In", "In", "In", "In", "O", "O", "O", "O", "O", "O", "O", "O", "C", "C", "C", "C", "C", "C", "C", "C", "C", "C", "C", "C", "C", "C", "C", "C", "C", "C", "C", "C", "C", "C", "C", "C", "C", "C", "C", "C", "C", "C", "C", "C", "C", "C", "C", "C", "C", "C", "C", "C", "C", "C", "C", "C", "C", "C", "C", "C", "C", "C", "C", "C", "C", "C", "C", "C", "C", "C", "C", "C", "C", "C", "C", "C", "C", "C", "C", "C", "C", "C", "C", "C", "C", "C", "C", "C", "C", "C", "C", "C", "C", "C", "C", "C", "C", "C", "C", "C", "C", "C", "C", "C", "C", "C", "C", "C", "C", "C", "C", "C", "C", "C", "C", "C", "C", "C", "C", "C", "C", "C", "C", "C", "C", "C", "C", "C", "C", "C", "C", "C", "C", "C", "C", "C", "C", "C", "C", "C", "C", "C", "C", "C", "C", "C", "C", "C", "C", "C", "C", "C", "C", "C", "C", "C", "C", "C", "C", "C", "C", "C", "C", "C", "C", "C", "C", "C", "C", "C", "C", "C", "O", "O", "O", "O", "O", "O", "O", "O", "In", "In", "In", "In", "In", "In", "In", "In", "In", "In", "In", "In", "In", "In", "In", "In", "In", "In"], "cartesian_positions_angstrom": [[-6.887, 0.924, -15.488], [-2.205, 0.96, -15.503], [-4.972, 1.226, -13.366], [-2.525, 3.13, -13.379], [-7.553, 3.098, -13.351], [-10.09, 1.232, -13.39], [-3.769, 2.184, -11.922], [-1.259, 2.182, -11.933], [-6.278, 2.167, -11.933], [-8.824, 2.17, -11.935], [-5.038, 4.214, -11.893], [-2.516, 0.148, -11.899], [-7.553, 0.138, -11.9], [-10.068, 4.221, -11.905], [-5.035, 4.344, -10.562], [-2.516, 0.021, -10.568], [-3.774, 2.183, -10.558], [-6.288, 2.181, -10.568], [-7.555, 0.013, -10.569], [-1.261, 2.184, -10.57], [-8.819, 2.18, -10.569], [-10.071, 4.346, -10.571], [-2.516, 2.912, -10.028], [-7.553, 2.902, -10.038], [-3.779, 0.729, -10.012], [-1.253, 0.731, -10.013], [-8.817, 0.729, -10.013], [-6.293, 0.728, -10.015], [-0.003, 2.901, -10.008], [-5.032, 2.9, -10.004], [-2.519, 2.907, -8.488], [-7.554, 2.91, -8.496], [-3.781, 0.73, -8.484], [-8.81, 0.725, -8.484], [-1.255, 0.731, -8.482], [-6.294, 0.726, -8.486], [-10.071, 2.903, -8.479], [-5.036, 2.902, -8.478], [-7.552, 1.457, -7.97], [-3.777, 3.636, -7.967], [-8.811, 3.631, -7.965], [-2.519, 1.453, -7.964], [-1.261, 3.635, -7.97], [-6.296, 3.632, -7.965], [-5.039, 1.452, -7.958], [-10.066, 1.451, -7.961], [-7.554, 1.453, -6.428], [-8.813, 3.635, -6.424], [-2.517, 1.453, -6.423], [-6.296, 3.633, -6.424], [-1.26, 3.634, -6.428], [-3.776, 3.632, -6.426], [-5.035, 1.454, -6.421], [-10.07, 1.454, -6.424], [-7.554, -0.0, -5.91], [-2.518, -0.001, -5.911], [-10.073, 4.361, -5.91], [-6.296, 2.179, -5.911], [-5.036, 4.36, -5.912], [-3.775, 2.18, -5.907], [-1.258, 2.181, -5.911], [-8.811, 2.181, -5.911], [-6.293, 2.18, -4.37], [-10.071, 0.002, -4.368], [-7.554, -0.002, -4.368], [-2.518, -0.001, -4.369], [-5.036, -0.0, -4.37], [-3.777, 2.18, -4.366], [-8.812, 2.181, -4.369], [-1.259, 2.181, -4.369], [-3.777, 0.726, -3.855], [-5.036, 2.908, -3.854], [-1.261, 0.727, -3.855], [-2.517, 2.907, -3.854], [-8.811, 0.728, -3.855], [0.0, 2.909, -3.856], [-6.296, 0.726, -3.855], [-7.552, 2.905, -3.855], [-3.777, 0.727, -2.313], [-5.036, 2.907, -2.313], [-1.259, 0.727, -2.313], [-2.518, 2.907, -2.313], [-8.812, 0.727, -2.313], [0.0, 2.907, -2.313], [-6.294, 0.727, -2.313], [-7.553, 2.907, -2.313], [-2.518, 1.454, -1.799], [-3.777, 3.634, -1.799], [0.0, 1.454, -1.799], [-1.259, 3.634, -1.799], [-7.553, 1.454, -1.799], [-8.812, 3.634, -1.799], [-5.036, 1.454, -1.799], [-6.294, 3.634, -1.799], [-2.518, 1.454, -0.257], [-3.777, 3.634, -0.257], [0.0, 1.454, -0.257], [-1.259, 3.634, -0.257], [-7.553, 1.454, -0.257], [-8.812, 3.634, -0.257], [-5.036, 1.454, -0.257], [-6.294, 3.634, -0.257], [-1.259, 2.18, 0.257], [-2.518, 4.361, 0.257], [-8.812, 2.18, 0.257], [0.0, 4.361, 0.257], [-6.294, 2.18, 0.257], [-7.553, 4.361, 0.257], [-3.777, 2.18, 0.257], [-5.036, 4.361, 0.257], [-1.259, 2.18, 1.799], [-2.518, 4.361, 1.799], [-8.812, 2.18, 1.799], [0.0, 4.361, 1.799], [-6.294, 2.18, 1.799], [-7.553, 4.361, 1.799], [-3.777, 2.18, 1.799], [-5.036, 4.361, 1.799], [0.0, 2.907, 2.313], [-1.259, 0.727, 2.313], [-7.553, 2.907, 2.313], [-8.812, 0.727, 2.313], [-5.036, 2.907, 2.313], [-6.294, 0.727, 2.313], [-2.518, 2.907, 2.313], [-3.777, 0.727, 2.313], [0.0, 2.911, 3.854], [-1.258, 0.727, 3.854], [-7.557, 2.905, 3.856], [-8.814, 0.73, 3.853], [-5.037, 2.907, 3.854], [-6.294, 0.726, 3.853], [-2.518, 2.906, 3.856], [-3.776, 0.727, 3.854], [-10.074, 1.457, 4.367], [-5.036, 1.454, 4.367], [-6.298, 3.633, 4.368], [-8.814, 3.638, 4.37], [-3.778, 3.634, 4.368], [-7.554, 1.45, 4.369], [-2.518, 1.451, 4.37], [-1.261, 3.635, 4.371], [-10.073, 1.455, 5.906], [-5.035, 1.459, 5.903], [-3.777, 3.639, 5.91], [-6.295, 3.636, 5.908], [-2.52, 1.455, 5.911], [-8.813, 3.635, 5.912], [-1.265, 3.635, 5.913], [-7.555, 1.452, 5.91], [-5.037, 0.008, 6.422], [-10.075, 0.003, 6.423], [-3.779, 2.184, 6.428], [-6.296, 2.18, 6.426], [-1.26, 2.18, 6.431], [-8.816, 2.179, 6.428], [-2.521, 4.363, 6.439], [-7.555, 4.358, 6.434], [-5.039, 0.009, 7.948], [-10.074, 0.008, 7.951], [-1.257, 2.178, 7.961], [-3.782, 2.18, 7.957], [-6.295, 2.179, 7.954], [-8.818, 2.178, 7.958], [-2.519, 4.362, 7.981], [-7.558, 4.361, 7.973], [-10.073, 2.923, 8.514], [-1.258, 0.726, 8.515], [-3.784, 0.727, 8.509], [-8.817, 0.724, 8.515], [-6.299, 0.725, 8.501], [-5.04, 2.925, 8.504], [-2.52, 2.891, 8.518], [-7.556, 2.891, 8.513], [-10.078, 3.05, 9.847], [-5.037, 3.058, 9.834], [-2.523, 2.766, 9.85], [-7.556, 2.764, 9.844], [-3.804, 0.749, 9.874], [-6.318, 0.718, 9.866], [-1.263, 0.733, 9.882], [-8.828, 0.732, 9.877], [-0.016, 1.676, 11.331], [-2.553, 4.172, 11.299], [-7.575, 4.144, 11.326], [-5.123, 1.681, 11.298], [-3.322, 2.027, 13.475], [-7.969, 1.976, 13.468], [-4.408, 4.154, 15.241], [-7.314, 4.157, 15.606], [-0.809, 4.123, 13.919], [-2.004, 1.779, 16.192], [-5.805, 1.99, 17.303], [-9.106, 1.946, 16.656], [-0.01, 4.037, 18.774], [-3.329, 3.982, 18.077], [-7.104, 4.19, 19.247], [-8.218, 1.891, 21.494], [-1.818, 1.819, 19.782], [-4.71, 1.803, 20.112]]}}, {"contact_face": "(101)", "contact_strains_percent": [2.7, -3.2], "area_angstrom2": 38.4, "formula": "C140In24O14", "electron_barrier_eV": 4.15, "hole_barrier_eV": 1.15, "interface_energy_J_per_m2": -2.41, "k_mesh": [6, 6, 1], "largest_force_eV_per_angstrom": 0.182, "relaxation_settled": true, "thickest_mixed_layer_angstrom": 0.0, "contact_atoms": 24, "contact_atoms_over_3.6_angstrom_from_the_semiconductors": 16, "structure_from_the_learned_potential": {"lattice_angstrom": [[-1.259, 6.541, 0.0], [-5.035, -4.361, 0.0], [-1.586, 1.256, 38.852]], "species": ["In", "In", "In", "In", "In", "In", "In", "In", "O", "O", "O", "O", "O", "O", "O", "C", "C", "C", "C", "C", "C", "C", "C", "C", "C", "C", "C", "C", "C", "C", "C", "C", "C", "C", "C", "C", "C", "C", "C", "C", "C", "C", "C", "C", "C", "C", "C", "C", "C", "C", "C", "C", "C", "C", "C", "C", "C", "C", "C", "C", "C", "C", "C", "C", "C", "C", "C", "C", "C", "C", "C", "C", "C", "C", "C", "C", "C", "C", "C", "C", "C", "C", "C", "C", "C", "C", "C", "C", "C", "C", "C", "C", "C", "C", "C", "C", "C", "C", "C", "C", "C", "C", "C", "C", "C", "C", "C", "C", "C", "C", "C", "C", "C", "C", "C", "C", "C", "C", "C", "C", "C", "C", "C", "C", "C", "C", "C", "C", "C", "C", "C", "C", "C", "C", "C", "C", "C", "C", "C", "C", "C", "C", "C", "C", "C", "C", "C", "C", "C", "C", "C", "C", "C", "C", "C", "O", "O", "O", "O", "O", "O", "O", "In", "In", "In", "In", "In", "In", "In", "In", "In", "In", "In", "In", "In", "In", "In", "In"], "cartesian_positions_angstrom": [[-3.53, 3.685, -16.366], [-0.933, 5.923, -16.284], [-0.375, 2.706, -16.21], [-2.773, 0.404, -16.219], [-3.718, 3.526, -13.382], [-1.36, 5.232, -13.373], [-3.496, 0.43, -13.354], [-5.304, -2.523, -13.359], [-5.055, -0.083, -11.976], [-3.763, -2.087, -11.94], [-3.836, 2.084, -11.926], [-4.996, -4.226, -11.931], [-2.525, 4.35, -11.886], [-2.32, -0.083, -11.865], [-1.476, 2.225, -11.859], [-5.038, 0.0, -10.578], [-3.778, -2.163, -10.557], [-3.79, 2.171, -10.552], [-5.037, -4.326, -10.556], [-2.486, -0.001, -10.532], [-2.524, 4.364, -10.522], [-1.296, 2.195, -10.525], [-1.26, 5.101, -10.041], [-3.776, 0.726, -10.036], [-5.04, 2.921, -10.017], [-5.044, -1.444, -10.025], [-2.522, -1.449, -9.992], [-2.541, 2.912, -9.988], [-1.254, 0.74, -9.984], [-1.257, 5.098, -8.494], [-5.038, 2.918, -8.483], [-5.042, -1.443, -8.486], [-3.782, 0.729, -8.494], [-2.528, -1.448, -8.468], [-2.531, 2.911, -8.474], [-1.261, 0.74, -8.474], [-1.267, 3.643, -7.968], [-5.037, 1.462, -7.967], [-1.26, -0.717, -7.963], [-3.788, -0.715, -7.96], [-5.039, -2.897, -7.962], [-3.782, 3.638, -7.952], [-2.526, 1.459, -7.96], [-1.263, 3.642, -6.425], [-1.263, -0.725, -6.422], [-3.784, 3.644, -6.416], [-5.038, 1.456, -6.423], [-3.784, -0.721, -6.423], [-5.038, -2.896, -6.422], [-2.523, 1.461, -6.423], [-2.526, 0.007, -5.907], [-5.04, -4.355, -5.907], [-1.264, 2.191, -5.905], [-3.782, -2.171, -5.899], [-2.521, 4.365, -5.908], [-5.041, 0.003, -5.912], [-3.782, 2.188, -5.904], [-2.518, 0.0, -4.363], [-1.262, 2.18, -4.364], [-3.781, -2.18, -4.362], [-0.001, 0.002, -4.363], [-2.52, 4.359, -4.369], [-3.78, 2.181, -4.363], [-5.038, -0.001, -4.372], [-5.04, -1.452, -3.852], [-1.261, 5.086, -3.854], [-3.782, 0.726, -3.853], [-5.037, 2.909, -3.851], [-1.26, 0.728, -3.85], [-2.52, 2.907, -3.852], [-2.521, -1.456, -3.852], [-5.036, -1.454, -2.313], [-1.259, 5.088, -2.313], [-3.777, 0.727, -2.313], [-5.036, 2.907, -2.313], [-1.259, 0.727, -2.313], [-2.518, 2.907, -2.313], [-2.518, -1.454, -2.313], [-3.777, -0.727, -1.799], [-5.036, 1.454, -1.799], [-2.518, 1.454, -1.799], [-3.777, 3.634, -1.799], [-5.036, -2.907, -1.799], [-1.259, 3.634, -1.799], [-1.259, -0.727, -1.799], [-3.777, -0.727, -0.257], [-5.036, 1.454, -0.257], [-2.518, 1.454, -0.257], [-3.777, 3.634, -0.257], [-5.036, -2.907, -0.257], [-1.259, 3.634, -0.257], [-1.259, -0.727, -0.257], [-2.518, 0.0, 0.257], [-3.777, 2.18, 0.257], [-1.259, 2.18, 0.257], [-2.518, 4.361, 0.257], [-3.777, -2.18, 0.257], [-5.036, 0.0, 0.257], [-1.259, 6.541, 0.257], [-2.518, 0.0, 1.799], [-3.777, 2.18, 1.799], [-1.259, 2.18, 1.799], [-2.518, 4.361, 1.799], [-3.777, -2.18, 1.799], [-5.036, 0.0, 1.799], [-1.259, 6.541, 1.799], [-1.259, 0.727, 2.313], [-2.518, 2.907, 2.313], [-5.036, -1.454, 2.313], [-1.259, 5.088, 2.313], [-2.518, -1.454, 2.313], [-3.777, 0.727, 2.313], [-5.036, 2.907, 2.313], [-1.262, 0.731, 3.857], [-2.522, 2.909, 3.854], [-5.039, -1.454, 3.853], [-1.259, 5.086, 3.85], [-2.521, -1.454, 3.852], [-3.777, 0.728, 3.851], [-5.039, 2.909, 3.853], [-5.034, 1.455, 4.366], [-3.78, -0.726, 4.362], [-3.778, 3.634, 4.37], [-2.523, 1.458, 4.371], [-1.261, -0.73, 4.367], [-1.262, 3.633, 4.369], [-5.039, -2.905, 4.367], [-3.783, -0.728, 5.894], [-5.034, 1.454, 5.903], [-1.261, -0.731, 5.909], [-5.043, -2.906, 5.904], [-2.523, 1.456, 5.914], [-3.778, 3.635, 5.915], [-1.262, 3.626, 5.915], [-6.293, 2.18, 6.41], [-3.785, -2.174, 6.412], [-2.526, -0.005, 6.414], [-5.034, 0.001, 6.416], [-3.78, 2.184, 6.436], [-1.268, 2.173, 6.438], [-2.515, 4.354, 6.439], [-1.26, 6.539, 7.921], [-2.525, -0.011, 7.937], [-3.786, -2.175, 7.933], [-5.028, -0.001, 7.94], [-3.784, 2.184, 7.99], [-1.27, 2.171, 7.988], [-2.512, 4.356, 7.99], [-5.065, 2.929, 8.483], [-3.769, 0.725, 8.482], [-1.229, 5.098, 8.485], [-1.265, 0.69, 8.482], [-2.521, -1.467, 8.477], [-5.051, -1.452, 8.48], [-2.522, 2.902, 8.542], [-5.201, 3.068, 9.82], [-1.298, 0.499, 9.82], [-1.058, 5.159, 9.827], [-3.706, 0.751, 9.852], [-2.528, -1.521, 9.847], [-5.118, -1.408, 9.853], [-2.543, 2.902, 9.977], [-1.127, 1.796, 11.305], [-4.288, 2.162, 11.309], [-3.795, -0.752, 11.316], [-2.297, 4.692, 11.304], [-1.306, 4.869, 14.123], [-3.772, 2.681, 14.2], [-0.637, 1.511, 14.215], [-3.238, -0.576, 14.278], [-3.145, 1.087, 17.075], [-0.614, 3.227, 16.93], [-2.47, -2.204, 17.009], [0.02, -0.081, 17.004], [-2.604, 2.77, 19.82], [-5.188, 0.643, 19.787], [-2.009, -0.488, 19.749], [-4.508, -2.624, 19.616]]}, "structure_relaxed_in_r2scan": {"lattice_angstrom": [[-1.259, 6.541, 0.0], [-5.035, -4.361, 0.0], [-1.945, 0.628, 39.302]], "species": ["In", "In", "In", "In", "In", "In", "In", "In", "O", "O", "O", "O", "O", "O", "O", "C", "C", "C", "C", "C", "C", "C", "C", "C", "C", "C", "C", "C", "C", "C", "C", "C", "C", "C", "C", "C", "C", "C", "C", "C", "C", "C", "C", "C", "C", "C", "C", "C", "C", "C", "C", "C", "C", "C", "C", "C", "C", "C", "C", "C", "C", "C", "C", "C", "C", "C", "C", "C", "C", "C", "C", "C", "C", "C", "C", "C", "C", "C", "C", "C", "C", "C", "C", "C", "C", "C", "C", "C", "C", "C", "C", "C", "C", "C", "C", "C", "C", "C", "C", "C", "C", "C", "C", "C", "C", "C", "C", "C", "C", "C", "C", "C", "C", "C", "C", "C", "C", "C", "C", "C", "C", "C", "C", "C", "C", "C", "C", "C", "C", "C", "C", "C", "C", "C", "C", "C", "C", "C", "C", "C", "C", "C", "C", "C", "C", "C", "C", "C", "C", "C", "C", "C", "C", "C", "C", "O", "O", "O", "O", "O", "O", "O", "In", "In", "In", "In", "In", "In", "In", "In", "In", "In", "In", "In", "In", "In", "In", "In"], "cartesian_positions_angstrom": [[-3.805, 3.565, -16.402], [-1.151, 5.709, -16.332], [-0.683, 2.45, -16.33], [-3.05, 0.228, -16.347], [-3.772, 3.621, -13.416], [-1.45, 5.488, -13.402], [-3.36, 0.657, -13.417], [-5.301, -1.814, -13.407], [-5.042, -0.006, -12.029], [-3.772, -2.106, -11.93], [-3.842, 2.143, -11.921], [-4.992, -4.154, -11.873], [-2.458, 4.318, -11.924], [-2.361, -0.131, -11.882], [-1.461, 2.103, -11.876], [-5.032, -0.007, -10.61], [-3.769, -2.18, -10.559], [-3.778, 2.165, -10.555], [-5.023, -4.339, -10.547], [-2.486, -0.024, -10.552], [-2.503, 4.348, -10.559], [-1.28, 2.162, -10.551], [-1.258, 5.095, -10.047], [-3.779, 0.721, -10.044], [-5.032, 2.92, -10.0], [-5.042, -1.446, -10.049], [-2.512, -1.457, -10.004], [-2.531, 2.912, -10.002], [-1.262, 0.734, -9.98], [-1.256, 5.091, -8.497], [-5.032, 2.911, -8.474], [-5.04, -1.452, -8.497], [-3.779, 0.72, -8.493], [-2.516, -1.46, -8.477], [-2.524, 2.907, -8.477], [-1.258, 0.726, -8.469], [-1.26, 3.64, -7.975], [-5.035, 1.454, -7.97], [-1.258, -0.727, -7.961], [-3.779, -0.728, -7.971], [-5.035, -2.901, -7.963], [-3.777, 3.636, -7.952], [-2.522, 1.454, -7.964], [-1.261, 3.637, -6.431], [-1.26, -0.729, -6.423], [-3.778, 3.637, -6.418], [-5.039, 1.454, -6.426], [-3.778, -0.723, -6.427], [-5.035, -2.902, -6.424], [-2.524, 1.455, -6.424], [-2.518, 0.003, -5.91], [-5.038, -4.358, -5.912], [-1.261, 2.184, -5.913], [-3.778, -2.175, -5.908], [-2.517, 4.362, -5.906], [-5.038, 0.001, -5.912], [-3.781, 2.183, -5.907], [-2.522, 0.002, -4.368], [-1.262, 2.183, -4.37], [-3.781, -2.175, -4.368], [-0.002, 0.003, -4.37], [-2.518, 4.362, -4.367], [-3.78, 2.182, -4.366], [-5.039, 0.003, -4.37], [-5.04, -1.449, -3.854], [-1.261, 5.091, -3.854], [-3.78, 0.729, -3.854], [-5.039, 2.912, -3.855], [-1.262, 0.73, -3.856], [-2.52, 2.91, -3.854], [-2.519, -1.451, -3.855], [-5.036, -1.454, -2.313], [-1.259, 5.088, -2.313], [-3.777, 0.727, -2.313], [-5.036, 2.907, -2.313], [-1.259, 0.727, -2.313], [-2.518, 2.907, -2.313], [-2.518, -1.454, -2.313], [-3.777, -0.727, -1.799], [-5.036, 1.454, -1.799], [-2.518, 1.454, -1.799], [-3.777, 3.634, -1.799], [-5.036, -2.907, -1.799], [-1.259, 3.634, -1.799], [-1.259, -0.727, -1.799], [-3.777, -0.727, -0.257], [-5.036, 1.454, -0.257], [-2.518, 1.454, -0.257], [-3.777, 3.634, -0.257], [-5.036, -2.907, -0.257], [-1.259, 3.634, -0.257], [-1.259, -0.727, -0.257], [-2.518, 0.0, 0.257], [-3.777, 2.18, 0.257], [-1.259, 2.18, 0.257], [-2.518, 4.361, 0.257], [-3.777, -2.18, 0.257], [-5.036, 0.0, 0.257], [-1.259, 6.541, 0.257], [-2.518, 0.0, 1.799], [-3.777, 2.18, 1.799], [-1.259, 2.18, 1.799], [-2.518, 4.361, 1.799], [-3.777, -2.18, 1.799], [-5.036, 0.0, 1.799], [-1.259, 6.541, 1.799], [-1.259, 0.727, 2.313], [-2.518, 2.907, 2.313], [-5.036, -1.454, 2.313], [-1.259, 5.088, 2.313], [-2.518, -1.454, 2.313], [-3.777, 0.727, 2.313], [-5.036, 2.907, 2.313], [-1.253, 0.726, 3.854], [-2.508, 2.908, 3.855], [-5.03, -1.453, 3.85], [-1.252, 5.088, 3.855], [-2.511, -1.454, 3.852], [-3.77, 0.727, 3.853], [-5.029, 2.908, 3.856], [-5.025, 1.454, 4.368], [-3.77, -0.728, 4.362], [-3.766, 3.634, 4.368], [-2.51, 1.455, 4.372], [-1.253, -0.73, 4.368], [-1.25, 3.634, 4.372], [-5.031, -2.904, 4.366], [-3.772, -0.728, 5.896], [-5.028, 1.454, 5.907], [-1.254, -0.732, 5.907], [-5.035, -2.909, 5.904], [-2.517, 1.452, 5.916], [-3.768, 3.631, 5.912], [-1.252, 3.63, 5.916], [-6.289, 2.18, 6.414], [-3.774, -2.178, 6.415], [-2.518, -0.007, 6.418], [-5.024, -0.0, 6.421], [-3.773, 2.184, 6.44], [-1.258, 2.176, 6.438], [-2.508, 4.357, 6.436], [-1.259, 6.541, 7.925], [-2.523, -0.007, 7.943], [-3.78, -2.17, 7.944], [-5.025, 0.005, 7.948], [-3.778, 2.188, 7.99], [-1.266, 2.178, 7.986], [-2.512, 4.356, 7.986], [-5.068, 2.937, 8.499], [-3.776, 0.743, 8.502], [-1.245, 5.112, 8.5], [-1.274, 0.711, 8.491], [-2.521, -1.452, 8.502], [-5.053, -1.438, 8.498], [-2.526, 2.913, 8.548], [-5.192, 3.057, 9.832], [-1.307, 0.534, 9.814], [-1.062, 5.179, 9.826], [-3.705, 0.759, 9.866], [-2.508, -1.522, 9.871], [-5.097, -1.4, 9.864], [-2.507, 2.905, 9.963], [-1.035, 1.757, 11.364], [-4.192, 2.226, 11.351], [-3.754, -0.736, 11.358], [-2.235, 4.641, 11.355], [-1.876, 4.634, 14.37], [-4.38, 2.415, 14.363], [-1.231, 1.336, 14.365], [-3.766, -0.867, 14.408], [-3.084, 1.332, 17.193], [-0.499, 3.436, 17.182], [-2.357, -1.924, 17.207], [0.105, 0.202, 17.154], [-2.41, 3.134, 19.925], [-4.969, 0.973, 19.883], [-1.849, -0.147, 19.894], [-4.318, -2.369, 19.826]]}}, {"contact_face": "(101)", "contact_strains_percent": [2.7, -3.2], "area_angstrom2": 38.4, "formula": "C154In24O14", "electron_barrier_eV": 4.16, "hole_barrier_eV": 1.14, "interface_energy_J_per_m2": -2.39, "k_mesh": [6, 6, 1], "largest_force_eV_per_angstrom": 0.328, "relaxation_settled": true, "thickest_mixed_layer_angstrom": 0.0, "contact_atoms": 24, "contact_atoms_over_3.6_angstrom_from_the_semiconductors": 16, "structure_from_the_learned_potential": {"lattice_angstrom": [[-1.259, 6.541, 0.0], [-5.035, -4.361, 0.0], [-0.783, 2.801, 40.822]], "species": ["In", "In", "In", "In", "In", "In", "In", "In", "O", "O", "O", "O", "O", "O", "O", "C", "C", "C", "C", "C", "C", "C", "C", "C", "C", "C", "C", "C", "C", "C", "C", "C", "C", "C", "C", "C", "C", "C", "C", "C", "C", "C", "C", "C", "C", "C", "C", "C", "C", "C", "C", "C", "C", "C", "C", "C", "C", "C", "C", "C", "C", "C", "C", "C", "C", "C", "C", "C", "C", "C", "C", "C", "C", "C", "C", "C", "C", "C", "C", "C", "C", "C", "C", "C", "C", "C", "C", "C", "C", "C", "C", "C", "C", "C", "C", "C", "C", "C", "C", "C", "C", "C", "C", "C", "C", "C", "C", "C", "C", "C", "C", "C", "C", "C", "C", "C", "C", "C", "C", "C", "C", "C", "C", "C", "C", "C", "C", "C", "C", "C", "C", "C", "C", "C", "C", "C", "C", "C", "C", "C", "C", "C", "C", "C", "C", "C", "C", "C", "C", "C", "C", "C", "C", "C", "C", "C", "C", "C", "C", "C", "C", "C", "C", "C", "C", "C", "C", "C", "C", "O", "O", "O", "O", "O", "O", "O", "In", "In", "In", "In", "In", "In", "In", "In", "In", "In", "In", "In", "In", "In", "In", "In"], "cartesian_positions_angstrom": [[-5.002, -1.7, -16.351], [-3.018, 3.706, -16.327], [-5.511, 1.651, -16.224], [-2.372, 0.33, -16.169], [-3.721, 3.754, -13.37], [-5.125, -1.612, -13.372], [-1.151, 5.476, -13.353], [-2.734, 1.034, -13.337], [-4.958, 0.017, -11.966], [-3.856, 2.156, -11.928], [-2.402, 4.354, -11.906], [-1.4, 2.142, -11.923], [-3.778, -2.175, -11.884], [-5.069, -4.143, -11.867], [-2.46, -0.217, -11.851], [-5.026, 0.0, -10.572], [-3.789, 2.174, -10.546], [-2.5, 4.357, -10.534], [-1.283, 2.161, -10.549], [-2.508, -0.039, -10.524], [-0.008, 0.025, -10.538], [-3.774, -2.187, -10.524], [-5.042, -1.461, -10.042], [-3.772, 0.716, -10.024], [-1.251, 5.092, -10.027], [-2.522, 2.894, -10.01], [-5.037, 2.904, -9.992], [-2.517, -1.47, -9.981], [-1.266, 0.72, -9.986], [-3.779, 0.722, -8.484], [-1.254, 5.088, -8.483], [-5.043, -1.458, -8.492], [-2.526, 2.898, -8.473], [-1.26, 0.721, -8.469], [-5.034, 2.902, -8.469], [-2.515, -1.47, -8.462], [-1.264, 3.631, -7.964], [-3.781, -0.734, -7.965], [-5.037, -2.91, -7.955], [-2.519, 1.444, -7.955], [-5.034, 1.448, -7.955], [-1.26, -0.736, -7.957], [-3.777, 3.625, -7.945], [-1.261, 3.631, -6.417], [-2.525, 1.453, -6.416], [-5.04, -2.909, -6.417], [-5.037, 1.446, -6.416], [-3.783, -0.729, -6.42], [-1.261, -0.732, -6.419], [-3.78, 3.628, -6.411], [-2.523, -0.002, -5.91], [-3.782, -2.184, -5.906], [-5.039, -0.005, -5.904], [-1.264, 2.177, -5.907], [-3.781, 2.176, -5.899], [-1.26, 6.535, -5.907], [-2.52, 4.356, -5.902], [-2.522, 0.0, -4.368], [-5.037, -0.005, -4.367], [-3.782, -2.183, -4.37], [-3.781, 2.178, -4.364], [-1.262, 2.18, -4.37], [-2.522, 4.358, -4.362], [-5.038, -4.362, -4.366], [-5.04, -1.457, -3.856], [-1.261, 5.083, -3.858], [-3.783, 0.727, -3.854], [-5.038, 2.905, -3.854], [-1.261, 0.728, -3.854], [-2.522, 2.903, -3.858], [-2.525, -1.457, -3.855], [-5.036, -1.454, -2.313], [-1.259, 5.088, -2.313], [-3.777, 0.727, -2.313], [-5.036, 2.907, -2.313], [-1.259, 0.727, -2.313], [-2.518, 2.907, -2.313], [-2.518, -1.454, -2.313], [-3.777, -0.727, -1.799], [-5.036, 1.454, -1.799], [-2.518, 1.454, -1.799], [-3.777, 3.634, -1.799], [-5.036, -2.907, -1.799], [-1.259, 3.634, -1.799], [-1.259, -0.727, -1.799], [-3.777, -0.727, -0.257], [-5.036, 1.454, -0.257], [-2.518, 1.454, -0.257], [-3.777, 3.634, -0.257], [-5.036, -2.907, -0.257], [-1.259, 3.634, -0.257], [-1.259, -0.727, -0.257], [-2.518, 0.0, 0.257], [-3.777, 2.18, 0.257], [-1.259, 2.18, 0.257], [-2.518, 4.361, 0.257], [-3.777, -2.18, 0.257], [-5.036, 0.0, 0.257], [-1.259, 6.541, 0.257], [-2.518, 0.0, 1.799], [-3.777, 2.18, 1.799], [-1.259, 2.18, 1.799], [-2.518, 4.361, 1.799], [-3.777, -2.18, 1.799], [-5.036, 0.0, 1.799], [-1.259, 6.541, 1.799], [-1.259, 0.727, 2.313], [-2.518, 2.907, 2.313], [-5.036, -1.454, 2.313], [-1.259, 5.088, 2.313], [-2.518, -1.454, 2.313], [-3.777, 0.727, 2.313], [-5.036, 2.907, 2.313], [-1.265, 0.73, 3.857], [-2.521, 2.911, 3.856], [-5.039, -1.451, 3.854], [-1.265, 5.09, 3.853], [-2.521, -1.45, 3.856], [-3.781, 0.73, 3.856], [-5.042, 2.91, 3.854], [-3.782, 3.636, 4.37], [-1.261, 3.637, 4.369], [-3.782, -0.724, 4.369], [-5.041, 1.456, 4.374], [-1.261, -0.725, 4.369], [-5.041, -2.904, 4.368], [-2.523, 1.458, 4.37], [-1.262, 3.634, 5.909], [-3.786, -0.723, 5.906], [-1.266, -0.727, 5.907], [-3.784, 3.638, 5.908], [-2.522, 1.459, 5.906], [-5.037, -2.908, 5.908], [-5.038, 1.454, 5.914], [-2.524, 0.004, 6.416], [-2.522, 4.359, 6.422], [-3.782, -2.175, 6.425], [-1.264, 6.538, 6.425], [-3.778, 2.186, 6.419], [-5.044, 0.002, 6.425], [-1.261, 2.182, 6.424], [-2.523, 0.0, 7.948], [-3.789, -2.175, 7.963], [-0.006, -0.003, 7.963], [-3.778, 2.183, 7.959], [-2.518, 4.359, 7.966], [-5.046, -0.001, 7.969], [-1.266, 2.179, 7.969], [-2.525, -1.449, 8.469], [-3.777, 0.726, 8.473], [-1.268, 0.72, 8.476], [-5.041, 2.909, 8.467], [-5.05, -1.454, 8.496], [-2.521, 2.911, 8.497], [-1.262, 5.085, 8.499], [-5.045, 2.907, 9.978], [-3.775, 0.731, 9.997], [-2.526, -1.448, 9.992], [-1.27, 0.714, 9.997], [-5.051, -1.456, 10.046], [-1.255, 5.08, 10.051], [-2.522, 2.916, 10.048], [-3.791, -0.721, 10.535], [-3.809, 3.653, 10.532], [-2.513, 1.457, 10.539], [-5.011, 1.467, 10.543], [-1.262, -0.741, 10.539], [-5.049, -2.939, 10.539], [-1.266, 3.631, 10.607], [-3.939, 3.798, 11.87], [-4.837, 1.523, 11.884], [-5.083, -3.13, 11.878], [-3.855, -0.69, 11.909], [-1.263, -0.805, 11.908], [-2.442, 1.48, 11.908], [-1.283, 3.633, 12.04], [-6.069, 1.063, 13.372], [-3.031, 2.888, 13.364], [-4.907, -1.835, 13.36], [-2.529, -0.024, 13.376], [-4.938, 1.341, 16.166], [-2.427, 3.589, 16.199], [-4.326, -2.027, 16.254], [-1.846, 0.312, 16.343], [-3.073, 1.774, 19.029], [-0.543, 3.819, 18.916], [-2.514, -1.571, 18.984], [0.083, 0.486, 19.069], [-1.355, 1.935, 21.746], [-3.927, -0.124, 21.668], [-2.085, 5.115, 21.682], [-4.6, 3.085, 21.872]]}, "structure_relaxed_in_r2scan": {"lattice_angstrom": [[-1.259, 6.541, 0.0], [-5.035, -4.361, 0.0], [-1.325, 2.02, 41.353]], "species": ["In", "In", "In", "In", "In", "In", "In", "In", "O", "O", "O", "O", "O", "O", "O", "C", "C", "C", "C", "C", "C", "C", "C", "C", "C", "C", "C", "C", "C", "C", "C", "C", "C", "C", "C", "C", "C", "C", "C", "C", "C", "C", "C", "C", "C", "C", "C", "C", "C", "C", "C", "C", "C", "C", "C", "C", "C", "C", "C", "C", "C", "C", "C", "C", "C", "C", "C", "C", "C", "C", "C", "C", "C", "C", "C", "C", "C", "C", "C", "C", "C", "C", "C", "C", "C", "C", "C", "C", "C", "C", "C", "C", "C", "C", "C", "C", "C", "C", "C", "C", "C", "C", "C", "C", "C", "C", "C", "C", "C", "C", "C", "C", "C", "C", "C", "C", "C", "C", "C", "C", "C", "C", "C", "C", "C", "C", "C", "C", "C", "C", "C", "C", "C", "C", "C", "C", "C", "C", "C", "C", "C", "C", "C", "C", "C", "C", "C", "C", "C", "C", "C", "C", "C", "C", "C", "C", "C", "C", "C", "C", "C", "C", "C", "C", "C", "C", "C", "C", "C", "O", "O", "O", "O", "O", "O", "O", "In", "In", "In", "In", "In", "In", "In", "In", "In", "In", "In", "In", "In", "In", "In", "In"], "cartesian_positions_angstrom": [[-5.489, -1.761, -16.329], [-3.539, 3.799, -16.379], [-6.083, 1.654, -16.305], [-2.973, 0.404, -16.334], [-3.729, 3.743, -13.402], [-5.203, -1.659, -13.381], [-1.211, 5.494, -13.398], [-2.917, 0.928, -13.418], [-4.986, 0.022, -11.995], [-3.864, 2.168, -11.943], [-2.411, 4.355, -11.932], [-1.436, 2.109, -11.914], [-3.774, -2.15, -11.912], [-5.053, -4.159, -11.859], [-2.421, -0.185, -11.867], [-5.025, -0.006, -10.594], [-3.783, 2.168, -10.569], [-2.496, 4.352, -10.563], [-1.284, 2.158, -10.561], [-2.496, -0.034, -10.542], [-0.0, 0.016, -10.538], [-3.772, -2.19, -10.546], [-5.045, -1.454, -10.048], [-3.778, 0.726, -10.037], [-1.257, 5.093, -10.036], [-2.532, 2.909, -10.017], [-5.034, 2.912, -9.997], [-2.514, -1.463, -9.999], [-1.268, 0.734, -9.981], [-3.779, 0.722, -8.492], [-1.254, 5.092, -8.491], [-5.044, -1.453, -8.496], [-2.523, 2.905, -8.481], [-1.264, 0.728, -8.467], [-5.036, 2.91, -8.472], [-2.522, -1.46, -8.474], [-1.262, 3.639, -7.974], [-3.786, -0.727, -7.965], [-5.04, -2.902, -7.96], [-2.526, 1.454, -7.961], [-5.034, 1.455, -7.965], [-1.26, -0.73, -7.965], [-3.776, 3.634, -7.955], [-1.258, 3.636, -6.43], [-2.522, 1.456, -6.422], [-5.034, -2.902, -6.42], [-5.04, 1.45, -6.424], [-3.776, -0.728, -6.421], [-1.259, -0.728, -6.426], [-3.776, 3.633, -6.42], [-2.516, 0.002, -5.909], [-3.774, -2.181, -5.905], [-5.036, -0.002, -5.907], [-1.26, 2.183, -5.912], [-3.782, 2.18, -5.909], [-1.261, 6.543, -5.911], [-2.516, 4.361, -5.909], [-2.516, 0.002, -4.366], [-5.033, -0.002, -4.365], [-3.775, -2.183, -4.365], [-3.779, 2.18, -4.369], [-1.257, 2.186, -4.37], [-2.517, 4.359, -4.368], [-5.037, -4.363, -4.37], [-5.031, -1.455, -3.853], [-1.258, 5.085, -3.855], [-3.775, 0.728, -3.853], [-5.037, 2.904, -3.854], [-1.256, 0.732, -3.856], [-2.518, 2.905, -3.854], [-2.516, -1.452, -3.855], [-5.036, -1.454, -2.313], [-1.259, 5.088, -2.313], [-3.777, 0.727, -2.313], [-5.036, 2.907, -2.313], [-1.259, 0.727, -2.313], [-2.518, 2.907, -2.313], [-2.518, -1.454, -2.313], [-3.777, -0.727, -1.799], [-5.036, 1.454, -1.799], [-2.518, 1.454, -1.799], [-3.777, 3.634, -1.799], [-5.036, -2.907, -1.799], [-1.259, 3.634, -1.799], [-1.259, -0.727, -1.799], [-3.777, -0.727, -0.257], [-5.036, 1.454, -0.257], [-2.518, 1.454, -0.257], [-3.777, 3.634, -0.257], [-5.036, -2.907, -0.257], [-1.259, 3.634, -0.257], [-1.259, -0.727, -0.257], [-2.518, 0.0, 0.257], [-3.777, 2.18, 0.257], [-1.259, 2.18, 0.257], [-2.518, 4.361, 0.257], [-3.777, -2.18, 0.257], [-5.036, 0.0, 0.257], [-1.259, 6.541, 0.257], [-2.518, 0.0, 1.799], [-3.777, 2.18, 1.799], [-1.259, 2.18, 1.799], [-2.518, 4.361, 1.799], [-3.777, -2.18, 1.799], [-5.036, 0.0, 1.799], [-1.259, 6.541, 1.799], [-1.259, 0.727, 2.313], [-2.518, 2.907, 2.313], [-5.036, -1.454, 2.313], [-1.259, 5.088, 2.313], [-2.518, -1.454, 2.313], [-3.777, 0.727, 2.313], [-5.036, 2.907, 2.313], [-1.258, 0.731, 3.853], [-2.519, 2.907, 3.855], [-5.032, -1.45, 3.854], [-1.257, 5.092, 3.855], [-2.518, -1.45, 3.856], [-3.774, 0.728, 3.853], [-5.035, 2.907, 3.856], [-3.776, 3.637, 4.369], [-1.258, 3.636, 4.362], [-3.775, -0.723, 4.374], [-5.03, 1.454, 4.37], [-1.257, -0.722, 4.365], [-5.034, -2.905, 4.365], [-2.515, 1.454, 4.368], [-1.256, 3.628, 5.905], [-3.773, -0.726, 5.914], [-1.255, -0.732, 5.904], [-3.773, 3.636, 5.912], [-2.511, 1.45, 5.907], [-5.034, -2.916, 5.906], [-5.031, 1.446, 5.912], [-2.509, -0.002, 6.421], [-2.509, 4.358, 6.424], [-3.779, -2.181, 6.418], [-1.256, 6.532, 6.422], [-3.768, 2.179, 6.416], [-5.036, -0.007, 6.429], [-1.252, 2.176, 6.424], [-2.511, -0.006, 7.954], [-3.778, -2.181, 7.957], [0.004, -0.007, 7.962], [-3.768, 2.181, 7.955], [-2.514, 4.351, 7.969], [-5.027, -0.006, 7.972], [-1.252, 2.176, 7.968], [-2.516, -1.454, 8.474], [-3.763, 0.728, 8.472], [-1.257, 0.719, 8.477], [-5.03, 2.907, 8.465], [-5.035, -1.457, 8.497], [-2.509, 2.904, 8.495], [-1.252, 5.079, 8.486], [-5.031, 2.909, 9.977], [-3.757, 0.73, 9.997], [-2.516, -1.448, 10.002], [-1.254, 0.722, 10.004], [-5.035, -1.458, 10.045], [-1.251, 5.088, 10.038], [-2.515, 2.917, 10.046], [-3.785, -0.711, 10.55], [-3.807, 3.66, 10.553], [-2.51, 1.473, 10.554], [-5.013, 1.478, 10.54], [-1.262, -0.723, 10.559], [-5.041, -2.923, 10.556], [-1.26, 3.646, 10.599], [-3.937, 3.77, 11.886], [-4.831, 1.541, 11.862], [-5.07, -3.106, 11.884], [-3.804, -0.668, 11.914], [-1.255, -0.8, 11.929], [-2.439, 1.508, 11.92], [-1.227, 3.649, 12.02], [-6.004, 1.109, 13.41], [-2.879, 3.011, 13.393], [-4.787, -1.837, 13.401], [-2.495, 0.031, 13.42], [-5.486, 1.124, 16.368], [-2.919, 3.233, 16.401], [-4.846, -2.15, 16.421], [-2.394, 0.033, 16.508], [-3.202, 1.107, 19.413], [-0.728, 3.283, 19.36], [-2.739, -2.252, 19.15], [-0.174, -0.052, 19.18], [-1.311, 1.403, 22.031], [-3.765, -0.809, 21.956], [-1.936, 4.706, 21.972], [-4.482, 2.552, 21.962]]}}], "notes_on_the_results": {"notes": ["in cell 2 the thin contact has sheared, changed its structure or lost its order, as most atoms in its middle have left its crystal's sites, and the interface energy includes what that gained", "the learned potential has this contact's own cell up to 4% from r²SCAN's, so its choice of cells, and the strain energy that the interface energy rests on, are less sure"]}, "run_times": ["structure search with the learned potential PET-MAD, 5 runs (100 to 226 atoms): 982 to 1,909 s each on 16 vCPUs (AMD EPYC).", "r²SCAN relaxation in our DFT code, 4 runs (100 to 200 atoms): 141 to 548 s each on 16 vCPUs (AMD EPYC).", "r²SCAN single point in our DFT code, 4 runs (100 to 200 atoms): 87 to 2,666 s each on 16 vCPUs (AMD EPYC, Intel Xeon)."]}